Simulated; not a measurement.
{"formula": "C14H16CuN2O6", "space_group": "P2_1/c", "property": "magnetic ground state among collinear orders", "method": {"name": "r²SCAN+rVV10", "program": "dft", "known_error": "On insulators without a U in our tests, it told rightly whether a magnet has a net moment or is an antiferromagnet in 124 of 135, missed measured ordered moments by 0.4 μB on average, and gave an order to 9 of 22 that really have none. Its competing phases and elements may have used any of our builds. Put on one zero, their energies agreed within 0.13 meV per atom in nine of ten, but about one magnetic run in fifty ended in another state."}, "notes": ["The moments are spins alone, and a site's is that within a sphere whose radius is about 0.4 of its atom's shortest bond.", "A label such as O3 counts that element's sites, in the structure's order.", "r²SCAN binds monovalent Cu in oxides too weakly against divalent Cu and the metal, by about 0.1 eV for each Cu atom in our test against measurement. So it makes Cu₂O unstable against CuO and Cu, though the real one is stable.", "Without a U, the gap in r²SCAN+rVV10 of a compound with moments on an open d shell can be several times too narrow."], "caution": "Some of these results are doubtful; see the notes after them.", "structure": {"cell": {"a": 9, "b": 8.404, "c": 11.555, "beta": 126.73}, "sites": [["N", "4e", 0.2471, 0.0674, 0.0545], ["H", "4e", 0.0258, 0.1454, 0.2073], ["H", "4e", 0.1046, 0.5134, 0.8021], ["H", "4e", 0.1287, 0.1755, 0.8581], ["H", "4e", 0.158, 0.0288, 0.6367], ["H", "4e", 0.2901, 0.0431, 0.5697], ["H", "4e", 0.279, 0.7057, 0.3404], ["H", "4e", 0.3847, 0.5335, 0.7561], ["H", "4e", 0.4281, 0.2287, 0.4173], ["Cu", "2a", 0, 0, 0], ["C", "4e", 0.1463, 0.6787, 0.0266], ["C", "4e", 0.2535, 0.5356, 0.1242], ["C", "4e", 0.2584, 0.1508, 0.9616], ["C", "4e", 0.403, 0.0333, 0.1853], ["C", "4e", 0.4119, 0.6668, 0.3693], ["C", "4e", 0.4226, 0.5803, 0.2713], ["C", "4e", 0.4267, 0.2031, -0.0038], ["O", "4e", 0.1068, 0.6812, 0.9024], ["O", "4e", 0.1162, 0.0597, 0.2422], ["O", "4e", 0.1023, 0.7165, 0.5795]], "relaxed_in": "r²SCAN+rVV10", "starting_structure": "a measured one from the Crystallography Open Database"}, "values": {"magnetic_order": "antiferromagnetic", "kind_of_order_is_decided_in_this_method": false, "net_moment_μB_per_formula_unit": 0.0, "site_moments_μB": {"N": [0.05, -0.05], "Cu": [0.67, -0.67], "O3": [0.05, -0.05]}, "list_of_orders": [{"order": "spins opposed in none of the Cu–Cu pairs at 7.14 Å and all at 8.36 Å", "energy_meV_per_magnetic_atom": -0.1}, {"order": "the ground state's order (spins opposed in all of the Cu–Cu pairs at 7.14 Å and all at 8.36 Å)", "energy_meV_per_magnetic_atom": -0.1}, {"order": "spins opposed in half of the Cu–Cu pairs at 7.14 Å and half at 8.36 Å", "energy_meV_per_magnetic_atom": -0.1}, {"order": "spins opposed in all of the Cu–Cu pairs at 7.14 Å and none at 8.36 Å", "energy_meV_per_magnetic_atom": 0.0}, {"order": "parallel spins", "energy_meV_per_magnetic_atom": 0}]}, "ground_state": {"method": "r²SCAN+rVV10", "program": "dft", "energy_above_hull_meV_per_atom": 173}, "notes_on_the_results": {"notes": ["By their coarse meshes of k-points, the list's energies can be several meV off.", "The magnetic order is undecided, since the lowest states are too close to rank with confidence. One of them has a net moment of 1.0 μB per formula unit, and the values are for another. Spins are opposed in all of the Cu–Cu pairs at 7.14 Å and in all at 8.36 Å. The spins form alternating (001) layers, 4.6 Å apart. With its spins parallel, the net moment is 1.00 μB per formula unit, which counts the spin outside the spheres too. The spins lie 7.1 Å or more apart and hardly couple, so they would be paramagnetic at all but the lowest temperatures.", "This is the lowest state found from six collinear starts. The list's distances and energies, per Cu, are from rougher runs with fewer k-points, on the structure relaxed from parallel spins. With the full k-points, and relaxed only where that promised a gain, this state lies 0.1 meV per Cu below parallel spins. Relaxing this order promised next to no gain, so its structure is the one to which the parallel start relaxed. The list leaves out the state without moments, which lies at +506."]}}